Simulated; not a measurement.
{"formula": "CsRbTeSe", "space_group": "P3m1", "property": "band gap", "method": {"name": "HSE06, without phonons or spin–orbit coupling, but for the values that name the coupling", "program": "dft", "known_error": "In our tests on 150 semiconductors to which it gave 1 to 4 eV, HSE06 missed the measured gap by 0.3 eV on average, and was up to about 1 eV too narrow in ionic ones."}, "notes": ["The change that spin–orbit coupling makes to the gap is from HSE06 made self-consistent with it.", "In our tests on 16 gaps under 4 eV, HSE06 with the coupling was 0.2 eV narrower than measured on average, and it can be 1 eV narrower in an ionic crystal."], "structure": {"cell": {"a": 5.71, "c": 6.335}, "sites": [["Cs", "1a", 0, 0, 0], ["Rb", "1b", "1/3", "2/3", 0.4455], ["Te", "1c", "2/3", "1/3", 0.6779], ["Se", "1c", "2/3", "1/3", 0.2662]], "relaxed_in": "r²SCAN+rVV10", "starting_structure": "a calculated one from the Alexandria database"}, "values": {"band_gap_eV": 1.48, "gap_type": "indirect", "valence_top_at": "Γ", "conduction_bottom_at": "A", "least_direct_gap_eV": 1.93, "least_direct_gap_at": "A", "band_gap_with_spin_orbit_eV": 1.28, "least_direct_gap_with_spin_orbit_eV": 1.75}, "ground_state": {"method": "r²SCAN+rVV10", "program": "dft", "energy_above_hull_meV_per_atom": 37, "band_gap_eV": 0.9, "band_gap_with_spin_orbit_eV": 0.72, "magnetic_order": "none"}, "run_times": {"this_property": ["HSE06 single point with band energies (4 atoms, 5×5×5 k-mesh, bands at 6 k-points): 25 s on 16 vCPUs (Intel Xeon).", "HSE06 single point (4 atoms, 18 k-points): 8 s on 16 vCPUs (Intel Xeon).", "HSE06+SOC single point (4 atoms, 18 k-points): 24 s on 16 vCPUs (Intel Xeon).", "Together these used 15 vCPU-minutes."]}}